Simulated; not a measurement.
{"formula": "C16H10ClN3O2Zn", "space_group": "P2_1/m", "property": "Bader charges", "method": {"name": "r²SCAN+rVV10, with Bader's analysis of the density", "program": "our DFT code", "known_error": "In our tests on over 100 crystals, our DFT code's and VASP's mean charges of an element differed by 0.01 e in the median, and by about 0.3 e at most, in perchlorates, where our DFT code's match a calculation with all the electrons."}, "notes": ["Sites are numbered by element in the order of the structure's list, and are given only where an element's atoms differ by 0.05 e or more.", "A Bader charge is not an oxidation state: in a salt it's usually smaller, and in an alloy it also counts how the atoms share the space.", "Our own script averages the atoms' charges, and gives any maximum of the density on a bond between two like atoms of a non-metal or metalloid to those atoms.", "The remaining notes are on the crystal's structure and ground state.", "The gap in r²SCAN+rVV10 is typically 20 to 30% too narrow, by our tests."], "values": {"mean_charges_e": {"Zn": 1.26, "C": 0.31, "O": -1.26, "N": -1.33, "H": 0.11, "Cl": -0.7}, "charges_of_unlike_sites_e": {"C1": 1.71, "C2": -0.01, "C3": 0.0, "C4": 0.5, "C5": 0.6, "C6": 0.53, "C7": -0.02, "C8": 0.0, "C9": -0.02, "N1": -1.27, "N2": -1.35, "H1": 0.1, "H2": 0.13, "H3": 0.13, "H4": 0.09, "H5": 0.08}, "mean_basin_volumes_Å3": {"Zn": 11.5, "C": 9.5, "O": 15.7, "N": 13.9, "H": 5.7, "Cl": 32.8}}, "structure": {"cell": {"a": 6.27, "b": 13.008, "c": 8.235, "beta": 102.86}, "sites": [["Zn", "2e", 0.2099, 0.25, 0.2537], ["C", "2e", 0.4534, 0.25, 0.0459], ["C", "2e", 0.6283, 0.25, 0.9487], ["C", "4f", 0.0173, 0.567, 0.2294], ["C", "4f", 0.1099, 0.029, 0.2172], ["C", "4f", 0.1167, 0.6612, 0.1786], ["C", "4f", 0.1491, 0.6106, 0.6701], ["C", "4f", 0.1708, 0.0717, 0.7062], ["C", "4f", 0.2535, 0.5183, 0.6557], ["C", "4f", 0.2865, 0.6579, 0.0939], ["O", "4f", 0.384, 0.1657, 0.0888], ["N", "2e", 0.9656, 0.25, 0.7812], ["N", "4f", 0.029, 0.1167, 0.2655], ["H", "4f", 0.2118, 0.6806, 0.6279], ["H", "4f", 0.2469, 0.1451, 0.6937], ["H", "4f", 0.2543, 0.0383, 0.1678], ["H", "4f", 0.3513, 0.5865, 0.0576], ["H", "4f", 0.398, 0.5186, 0.6041], ["Cl", "2e", 0.4614, 0.25, 0.4959]], "relaxed_in": "r²SCAN+rVV10", "starting_structure": "a measured one from the Crystallography Open Database"}, "ground_state": {"method": "r²SCAN+rVV10", "program": "our DFT code", "energy_above_hull_meV_per_atom": 216, "magnetic_order": "none"}, "notes_on_the_results": {"notes": ["The remaining notes are on the crystal's structure and ground state.", "Its volume ends 5% smaller than in the measured structure from which it began. The calculation leaves out thermal and zero-point expansion."]}, "run_times": {"this_property": ["Our DFT code, r²SCAN+rVV10 single point with Bader charges (66 atoms, 60 k-points): 34 s on 16 vCPUs (AMD EPYC)."]}}